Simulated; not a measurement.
{"formula": "ZnTiMo(PO4)3", "space_group": "R3c", "property": "orbital make-up of the electronic states", "method": {"name": "r²SCAN+U (U = 1.4 eV on Ti and 2.7 eV on Mo), with Löwdin's projections of the states", "program": "our DFT code", "known_error": "In our tests on eleven compounds of Cr to Ni, VASP's U, which acts on other orbitals than our DFT code's, gave the d states 1 to 9 points more of the valence edge, in one made the lowest empty state another band's, and moved the d states' centre up by up to 0.4 eV and the anion's p down by up to 0.6 in the five where those were compared, while another choice of orbitals often changes a share by 10 to 60% of itself."}, "notes": ["Our DFT code projects the states on free atoms' orbitals, made orthogonal by Löwdin's method, and our own script averages over energy, so counts and shares are approximate.", "A shell's centre is the mean energy of the middle 80% of its filled states, over all its element's atoms, and its marks are the means around their 10% and 90% points. Its count includes its share of the bonds, so a formally empty shell has one too.", "What a shell has below the lowest energy that is counted, as in the 2s bands of N, O and F, is left out, so its count can be short.", "In our tests against measurement (in arXiv:1505.05245 and arXiv:2007.11150), r²SCAN put the d states of Zn and Cd 1.6 to 3.2 eV too high.", "Energies are from the valence-band top, and states are counted down to −12 eV, or −17 for Zn 3d. A shell may have gaps between its marks, so its centre is a mean and needn't be a level. Weight in a distant band can pull a mark far out, and the centre too.", "The U lowers the filled states of the shell that it acts on and raises the empty ones, so these figures depend on its size.", "The shares of the highest filled and the lowest empty state are means over any states that are degenerate with them. Those within 0.3 eV can differ, since a flatter band nearby can outweigh that state.", "The rest of the states lies in shells that aren't named, such as most elements' outer s, or in no orbital, as between the atoms. Most metals' empty p shells aren't projected on, so their neighbours' counts and shares take in part of that weight.", "The remaining notes are on the crystal's structure and ground state.", "The gap in r²SCAN+U may be too narrow, but a U on Mo or W can also open a gap in a crystal that is really a metal.", "r²SCAN+U can choose the wrong magnetic order, or give one to a crystal that really has none."], "caution": "The crystal's structure or ground state is in some doubt; see the notes after the results.", "values": {"filled_shells": {"Zn 3d": {"electrons_per_atom": 10.0, "centre_eV": -6.34, "lower_mark_eV": -7.5, "upper_mark_eV": -4.9}, "Ti 3d": {"electrons_per_atom": 1.9, "centre_eV": -5.63, "lower_mark_eV": -9.0, "upper_mark_eV": -2.8}, "Mo 4d": {"electrons_per_atom": 4.0, "centre_eV": -2.82, "lower_mark_eV": -7.8, "upper_mark_eV": 0.0}, "P 3p": {"electrons_per_atom": 1.0, "centre_eV": -6.97, "lower_mark_eV": -8.3, "upper_mark_eV": -4.1}, "O 2p": {"electrons_per_atom": 5.0, "centre_eV": -4.76, "lower_mark_eV": -8.4, "upper_mark_eV": -2.4}}, "shares_within_0.3_eV_of_the_valence_band_top_percent": {"Mo 4d": 59, "O 2p": 34, "P 3p": 2, "Ti 3d": 1, "the rest": 4}, "shares_within_0.3_eV_of_the_conduction_band_bottom_percent": {"Ti 3d": 81, "O 2p": 14, "P 3p": 1, "the rest": 4}, "shares_of_the_highest_filled_state_percent": {"Mo 4d": 58, "O 2p": 35, "P 3p": 2, "Ti 3d": 1, "the rest": 3}, "shares_of_the_lowest_empty_state_percent": {"Ti 3d": 81, "O 2p": 11, "P 3p": 1, "Mo 4d": 1, "the rest": 6}}, "structure": {"cell": {"a": 8.67, "c": 20.753}, "sites": [["Zn", "6a", 0, 0, -0.0011], ["Ti", "6a", 0, 0, 0.1447], ["Mo", "6a", 0, 0, 0.3578], ["P", "18b", 0.0085, 0.3012, 0.2495], ["O", "18b", 0.002, 0.1902, 0.1896], ["O", "18b", 0.0097, 0.1871, 0.9245], ["O", "18b", 0.0232, 0.2153, 0.3097], ["O", "18b", 0.1748, 0.4885, 0.2401]], "relaxed_in": "r²SCAN+U (U = 1.4 eV on Ti and 2.7 eV on Mo)", "starting_structure": "a calculated one from the Alexandria database"}, "ground_state": {"method": "r²SCAN+U", "program": "our DFT code", "energy_above_hull_meV_per_atom": 40, "magnetic_order": "antiferromagnetic", "kind_of_order_is_decided_in_this_method": false}, "notes_on_the_results": {"notes": ["The remaining notes are on the crystal's structure and ground state.", "The magnetic order is undecided, since the lowest states are too close to rank with confidence.", "The gap depends on the order: in r²SCAN+U and on the same k-points, another state, with a net moment of 3.0 μB per formula unit, has a gap that is 0.17 eV narrower."]}, "run_times": {"this_property": ["Our DFT code, r²SCAN+U single point with density of states (36 atoms, 4×4×4 k-mesh, 8×8×8 k-mesh for the density of states, spin-polarised): 3.8 min on 16 vCPUs (AMD EPYC)."]}}